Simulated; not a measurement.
{"formula": "HfPd6Au2", "space_group": "C2/m", "property": "plasma frequency and Fermi velocity", "method": {"name": "r²SCAN", "program": "The DFT code and BoltzTraP2 26.3.1", "known_error": "In our tests on 28 metals, its plasma frequencies missed the measured ones by 13% in the median and were mostly too high, most of all in the magnets Fe and FeSn, at 1.7 and 2.6 times the measured."}, "notes": ["BoltzTraP2 interpolated the bands from 2921 irreducible k-points. The sums over the Fermi surface are at 300 K, without spin–orbit coupling. The plasma frequency is Drude's, unscreened. All electrons are taken to have one mean free path λ, which isn't calculated. Correlations that make electrons heavier are left out."], "values": {"plasma_frequency_eV": 3.98, "rms_fermi_velocity_1e5_m_per_s": 5.36, "resistivity_times_mean_free_path_1e-16_ohm_m2": 18.0, "lowest_plasma_frequency_eV": 3.15, "highest_plasma_frequency_eV": 4.91, "resistivity_times_mean_free_path_along_best_axis_1e-16_ohm_m2": 12.7, "resistivity_times_mean_free_path_along_worst_axis_1e-16_ohm_m2": 25.1}, "structure": {"cell": {"a": 8.871, "b": 4.062, "c": 8.354, "beta": 108.09}, "sites": [["Hf", "2a", 0, 0, 0], ["Pd", "4i", 0.0044, 0, 0.3289], ["Pd", "4i", 0.3371, 0, 0.1115], ["Pd", "4i", 0.3376, 0, 0.4465], ["Au", "4i", 0.3267, 0, 0.7728]], "relaxed_in": "r²SCAN", "starting_structure": "a calculated one from the Alexandria database"}, "ground_state": {"method": "r²SCAN", "program": "dft", "energy_above_hull_meV_per_atom": 28, "magnetic_order": "none"}, "notes_on_the_results": {"notes": ["The plasma frequency is 4.91 eV at 15° from [10−1], 3.66 at 12° from [101] and 3.15 along b, with a root mean square of 3.98. On their own k-mesh, these sums have 0.34 states per eV and atom at the Fermi level.", "The resistivity times λ is 12.7 × 10⁻¹⁶ Ω m² at 14° from [10−1], 20.7 at 10° from [101] and 25.1 along b, with a harmonic mean of 18.0.", "The remaining notes are on the crystal's structure and ground state.", "The crystal lies 28 meV per atom above another structure of this formula, one built by analogy with a form of ZrPd₆Au₂, in space group P4_2/mnm."]}, "run_times": {"this_property": ["r²SCAN single point with band energies, 10 runs (9 atoms, 320 k-points): from 19 s (bands at 616 k-points) to 50 s (bands at 973 k-points) on 16 vCPUs (Intel Xeon), summing to 5.3 min.", "BoltzTraP2, band interpolation and Boltzmann transport, 4 runs (9 atoms): from 5 s (5 bands, 164 irreducible k-points) to 45 s (6 bands, 2,921 irreducible k-points) on 4 vCPUs (AMD EPYC), summing to 66 s.", "Together these used 89 vCPU-minutes."]}}